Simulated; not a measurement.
{"formula": "Ca5Pt2Au", "space_group": "I4/mcm", "property": "orbital make-up of the electronic states", "method": {"name": "r²SCAN, with Löwdin's projections of the states", "program": "our DFT code", "known_error": "In our tests on 61 crystals, our DFT code and VASP agreed within 0.05 eV on a centre and 1 point on a share nine times in ten, but another choice of orbitals often changes a share by 10 to 60% of itself, and typically moves a centre by 0.1 eV, or by 0.3 for an early metal's d and 0.7 for a metal's p."}, "notes": ["Our DFT code projects the states on free atoms' orbitals, made orthogonal by Löwdin's method, and our own script averages over energy, so counts and shares are approximate.", "A shell's centre is the mean energy of the middle 80% of its filled states, over all its element's atoms, and its marks are the means around their 10% and 90% points. Its count includes its share of the bonds, so a formally empty shell has one too.", "Energies are from the Fermi level, and states are counted down to −12 eV. A shell may have gaps between its marks, so its centre is a mean and needn't be a level. Weight in a distant band can pull a mark far out, and the centre too.", "Densities of states are of both spins, and are converged to about 5%, except beside narrow peaks and in dips. Those at the Fermi level are averaged over about 0.1 eV, so beside a steep edge they take in its tail.", "The empty d shell of Ca is projected on for the shares, and not for the counts.", "The d shell of Ca is wide enough to take in part of the neighbours' states, so its weight at the Fermi level can be too high.", "These states are calculated without spin–orbit coupling, which would split Au 5d and Pt 5d."], "caution": "Some of these results are doubtful; see the notes after them.", "structure": {"cell": {"a": 7.673, "c": 14.276}, "sites": [["Ca", "4c", 0, 0, 0], ["Ca", "16l", 0.1709, 0.6709, 0.1375], ["Pt", "8h", 0.3729, 0.8729, 0], ["Au", "4a", 0, 0, 0.25]], "relaxed_in": "r²SCAN", "starting_structure": "a calculated one from the Alexandria database"}, "values": {"filled_shells": {"Pt 5d": {"electrons_per_atom": 9.5, "centre_eV": -3.08, "lower_mark_eV": -3.9, "upper_mark_eV": -2.1}, "Au 5d": {"electrons_per_atom": 9.9, "centre_eV": -4.52, "lower_mark_eV": -4.6, "upper_mark_eV": -4.4}}, "states_at_the_fermi_level_per_eV_per_atom": 0.58, "mean_states_per_eV_per_atom_in_ranges_from_the_fermi_level": {"−1.5 to 0 eV": 0.37, "−0.3 to 0 eV": 0.48, "0 to 0.3 eV": 0.49, "0 to 1.5 eV": 0.73}, "shares_at_the_fermi_level_percent": {"Ca 3d": 45, "Pt 5d": 5, "Au 5d": 1, "the rest": 49}, "states_at_the_fermi_level_per_eV_per_atom_of_its_element": {"Ca 3d": 0.42, "Pt 5d": 0.11, "Au 5d": 0.037}}, "ground_state": {"method": "r²SCAN", "program": "our DFT code", "energy_above_hull_meV_per_atom": 0, "magnetic_order": "none"}, "notes_on_the_results": {"notes": ["Within 1.5 eV of the Fermi level the density of states, per eV and atom and averaged over about 0.1 eV, is highest (1.38) at the upper end of that range. Within 1.5 eV of the Fermi level it is lowest (0.18) at −1.00 eV.", "The rest of the states lies in shells that aren't named, such as most elements' outer s, or in no orbital, as between the atoms. At the Fermi level it is so large that the named shells are a poor description. Most metals' empty p shells aren't projected on, so their neighbours' counts and shares take in part of that weight."]}, "run_times": {"this_property": ["Our DFT code, r²SCAN single point with density of states, 2 runs (16 atoms, 6×6×6 k-mesh, 10×10×10 k-mesh for the density of states): 35 to 45 s each on 16 vCPUs (AMD EPYC).", "Of these, the runs added for the analysis of the shells (methods run: r²SCAN) used 9.3 vCPU-minutes.", "Of these, the runs added for the analysis of the Fermi level (methods run: r²SCAN) used 12 vCPU-minutes.", "A calculation may also rest on runs that weren't added for it."]}}